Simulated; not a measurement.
{"formula": "TlMnBr6", "space_group": "C2/m", "property": "relaxed structure and formation energy", "method": {"name": "r²SCAN+U+rVV10 (U = 1.7 eV on Mn)", "program": "dft", "known_error": "On oxides and halides with a U in our tests, it missed measured formation enthalpies by 0.03 eV per atom and volumes by 2% on average. Its competing phases and elements may have used any of our builds. Put on one zero, their energies agreed within 0.13 meV per atom in nine of ten, but about one magnetic run in fifty ended in another state."}, "notes": ["The values with spin–orbit coupling rest on a further run, with no atom moved and the spins started along c. All the others leave it out.", "The hull is built from a list of measured and predicted phases of these elements, in the same method. Most of those were relaxed by a learned potential and then loosely by DFT, which in a few left the potential's cell as it was.", "The energies of the metals with a U, and of O₂, F₂ and Cl₂, each have a shift that is fitted to measured formation enthalpies.", "A label such as Br1 counts that element's sites, in the structure's order.", "The formation energy is relative to hcp Tl, Mn's fitted energy and solid Br₂.", "Our list of phases has no other structure of this formula, so none was compared.", "Its gap is called direct or indirect in the zone of the magnetic cell, which is twice as large as the crystal's primitive cell and folds its bands.", "In our tests on five chlorides and bromides, the gap in r²SCAN with a U was up to 1.5 eV too narrow.", "r²SCAN+U+rVV10 can choose the wrong magnetic order, or give one to a crystal that really has none."], "caution": "Some of these results are doubtful; see the notes after them.", "structure": {"cell": {"a": 6.737, "b": 11.036, "c": 6.703, "beta": 109.05}, "sites": [["Tl", "2a", 0, 0, 0], ["Mn", "2d", 0, 0.5, 0.5], ["Br", "4i", 0.2365, 0, 0.7511], ["Br", "8j", 0.2122, 0.3373, 0.7251]], "relaxed_in": "r²SCAN+U+rVV10 (U = 1.7 eV on Mn)", "before_relaxation": {"source": "a calculated one from the Alexandria database", "space_group": "C2/m", "cell": {"a": 6.825, "b": 12.128, "c": 6.8, "beta": 108.01}, "sites": [["Tl", "2a", 0, 0, 0], ["Mn", "2d", 0, 0.5, 0.5], ["Br", "4i", 0.2733, 0, 0.7195], ["Br", "8j", 0.209, 0.353, 0.7138]]}}, "values": {"formation_energy_eV_per_atom": -0.659, "energy_above_hull_meV_per_atom": 101, "band_gap_eV": 0.35, "gap_is_direct": false, "least_direct_gap_eV": 0.58, "density_g_per_cm3": 5.21, "volume_Å3_per_atom": 29.44, "magnetic_order": "antiferromagnetic", "kind_of_order_is_decided_in_this_method": true, "net_moment_μB_per_formula_unit": 0.0, "formation_energy_with_spin_orbit_eV_per_atom": -0.65, "band_gap_with_spin_orbit_eV": 0.31, "dimensions_of_bonding": 2, "is_polar": false, "nearest_neighbours_Å": {"Mn–Br": 2.48, "Tl–Br": 2.66}, "neighbours": {"Tl": "6 Br (2 at 2.66 and 4 at 2.84 Å) [TlBr₆ octahedron, angles 79 to 101°]", "Mn": "6 Br (4 at 2.48 and 2 at 2.82 Å) [MnBr₆ octahedron, uneven bonds]", "Br1": "1 Tl at 2.66 Å and 1 Mn at 2.82 Å (Tl–Br–Mn 178°)", "Br2": "1 Mn at 2.48 Å and 1 Tl at 2.84 Å (Mn–Br–Tl 94°)"}, "shortest_distances_of_other_pairs_Å": {"Tl–Mn": 3.9}, "lowest_mixture_of_other_formulas": [{"formula": "TlBr3", "space_group": "C2/m", "share_of_atoms": 0.5, "formation_energy_eV_per_atom": -0.577, "structure_is_by_analogy": true}, {"formula": "MnBr2", "space_group": "P-3m1", "share_of_atoms": 0.375, "formation_energy_eV_per_atom": -1.259, "structure_is_from": "the Materials Project"}, {"formula": "Br2", "share_of_atoms": 0.125}], "energy_above_that_mixture_meV_per_atom": 101}, "notes_on_the_results": {"notes": ["DFT reaches this structure both by itself and after a learned potential has taken the relaxation's first steps. No distortion of lower symmetry was looked for, except any that an order of spins or orbitals brings, so the crystal may be unstable against one.", "Through its 6 Br, Tl shares edges with 2 Mn, and corners with 2 Mn. Through its 6 Br, Mn shares edges with 2 Tl, and corners with 2 Tl.", "The strongest bonds, judged by their lengths, form layers, and the shortest contact between those is Br–Br at 3.73 Å.", "Occupations of the d shells' natural orbitals, out of 1 for each spin, with U = 1.7 eV on Mn: Mn, majority 1.00 × 2, 0.99, 0.98, 0.74 and minority 0.24, 0.11, 0.05 × 3.", "The electrons with a U may settle in several states, and this is the lowest that a search found in this cell.", "Spin–orbit coupling changes the gap by at most a third, and on average narrows the direct gaps by under a third of the least one, so the bands are taken not to be inverted by it."]}, "run_times": {"relaxation_and_ground_state": ["The learned potential PET-OMat, first guess at the structure, which DFT may not use (8 atoms): 7 s on 4 vCPUs (Intel Xeon).", "r²SCAN+U+rVV10 single point, 10 runs (spin-polarised): from 10 s (8 atoms, 36 k-points) to 23 s (16 atoms, 12 k-points, light settings) on 4 vCPUs (Intel Xeon), summing to 2.3 min.", "r²SCAN+U+rVV10 single point, 11 runs (spin-polarised): from 6 s (16 atoms, 32 k-points, light settings) to 16 s (8 atoms, 192 k-points) on 16 vCPUs (Intel Xeon), summing to 1.9 min.", "r²SCAN+U+rVV10 search for the lowest filling of the orbitals, 3 runs (spin-polarised, light settings): from 15 s to 82 s (both of those: 8 atoms, 12 k-points) on 4 vCPUs (Intel Xeon), summing to 2.1 min.", "r²SCAN+U+rVV10 relaxation, 7 runs (spin-polarised): from 6 s (8 atoms, 36 k-points, 2 steps) to 68 s (16 atoms, 48 k-points, 8 steps) on 16 vCPUs (Intel Xeon), summing to 3.0 min.", "r²SCAN+U+rVV10 single point with band energies, 4 runs (16 atoms, spin-polarised): from 11 s (36 k-points, bands at 14 k-points) to 37 s (90 k-points, bands at 181 k-points) on 16 vCPUs, summing to 95 s.", "r²SCAN+U+rVV10+SOC single point with band energies, 2 runs (16 atoms, 36 k-points): 49 s (bands at 14 k-points) and 66 s (with a search for the band edges over many further k-points) on 16 vCPUs (Intel Xeon).", "Together these used 2.6 vCPU-hours."]}}